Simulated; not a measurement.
{"formula": "SmBi2O4Br", "space_group": "P4/mmm", "property": "relaxed structure and formation energy", "method": {"name": "r²SCAN", "program": "our DFT code", "known_error": "On compounds of trivalent lanthanides with 4f in the core in our tests, it missed measured volumes by 1.5% and five formation enthalpies by 0.1 eV per atom on average. Its competing phases and elements may have used any of our builds. Put on one zero, their energies agreed within 0.13 meV per atom in nine of ten, but about one magnetic run in fifty ended in another state."}, "notes": ["A learned potential took the relaxation's first steps, and DFT finished it. No distortion of lower symmetry was looked for, except any that an order of spins or orbitals brings, so the crystal may be unstable against one.", "The values with spin–orbit coupling rest on a further run, with no atom moved. All the others leave it out. In our tests on four compounds of Pb, formation energies lay 0.12 eV per atom below measured enthalpies on average without the coupling, and 0.03 below with it.", "The hull is built from a list of measured and predicted phases of these elements, in the same method. Most of those were relaxed by a learned potential and then loosely by DFT, which in a few left the potential's cell as it was.", "Our list of phases has no other structure of this formula, so none was compared.", "Sm is calculated as trivalent, with its 4f electrons held in the core, so their moment and levels are left out. Its PAW file is pslibrary's, regenerated with an added f projector that was set by agreement with VASP.", "Holding 4f in the core leaves false steps in formation energy from one lanthanide to the next. In our tests against measurement, and relative to La₂O₃, the sesquioxides in plain r²SCAN are bound too weakly by 0.4 eV for each Pr, 0.25 for Nd and 0.1 for Sm, and too strongly by up to 0.1 for Tb to Er and 0.2 for Tm. Gd's and Lu's, with 4f in the valence, are 0.15 and 0.2 too weak on that scale. The steps are smaller in alloys. The energy above the hull mostly cancels these steps. A frozen 4f shell overstates the lanthanides' contraction. In our r²SCAN tests against measured cells, insulators' volumes were typically 2% too large with Pr or Nd and 1 to 2% too small with Dy to Tm, against 0.5% too large with Y, La or Lu. Sm's empty 4f level may really lie below the conduction band, and narrow the gap.", "The gap in r²SCAN is typically 20 to 30% too narrow, by our tests.", "With spin–orbit coupling a gap in r²SCAN is usually too narrow, so it needn't be nearer the real one than the gap without.", "Its values with spin–orbit coupling are our DFT code's without it, plus the changes that VASP finds in r²SCAN, since our DFT code can't add it with our PAW files that hold 4f electrons in the core."], "structure": {"cell": {"a": 3.919, "c": 9.304}, "sites": [["Sm", "1a", 0, 0, 0], ["Bi", "2h", 0.5, 0.5, 0.2703], ["O", "4i", 0, 0.5, 0.1538], ["Br", "1b", 0, 0, 0.5]], "relaxed_in": "r²SCAN", "before_relaxation": {"source": "a measured one from the Crystallography Open Database", "space_group": "P4/mmm", "cell": {"a": 3.908, "c": 9.194}, "sites": [["Sm", "1a", 0, 0, 0], ["Bi", "2h", 0.5, 0.5, 0.2744], ["O", "4i", 0, 0.5, 0.159], ["Br", "1b", 0, 0, 0.5]]}}, "values": {"formation_energy_eV_per_atom": -2.146, "energy_above_hull_meV_per_atom": 0, "band_gap_eV": 1.72, "gap_is_direct": false, "least_direct_gap_eV": 2.19, "density_g_per_cm3": 8.27, "volume_Å3_per_atom": 17.87, "magnetic_order_without_4f_moments": "none", "formation_energy_with_spin_orbit_eV_per_atom": -2.053, "band_gap_with_spin_orbit_eV": 1.54, "least_direct_gap_with_spin_orbit_eV": 2.05, "dimensions_of_bonding": 3, "is_polar": false, "nearest_neighbours_Å": {"Bi–O": 2.24, "Sm–O": 2.43, "Bi–Br": 3.5}, "neighbours": {"Sm": "8 O at 2.43 Å [SmO₈ cube]", "Bi": "4 O at 2.24 Å and 4 Br at 3.50 Å", "O": "2 Bi at 2.24 Å and 2 Sm at 2.43 Å", "Br": "8 Bi at 3.50 Å"}, "shortest_distances_of_other_pairs_Å": {"Sm–Bi": 3.74, "Sm–Sm": 3.92, "Bi–Bi": 3.92}, "lowest_mixture_of_other_formulas": [{"formula": "Bi4O5Br2", "space_group": "P2_1", "share_of_atoms": 0.688, "formation_energy_eV_per_atom": -1.297, "structure_is_from": "the Materials Project"}, {"formula": "Sm2O3", "space_group": "Ia-3", "share_of_atoms": 0.312, "formation_energy_eV_per_atom": -3.729, "structure_is_from": "the Materials Project"}], "energy_above_that_mixture_meV_per_atom": -89}, "measured": ["Measured at an unlisted temperature: a = 3.908 Å and c = 9.194 Å (Schmidt et al., Zeitschrift für anorganische und allgemeine Chemie 626, 125, 2000; COD 1526512). The relaxed volume is 1.8% larger. In the measured cell, the relaxed fractional coordinates put every atom within 0.05 Å of its measured place.", "Measured: volume 17.56 Å³/atom (diffraction)."], "notes_on_the_results": {"notes": ["Through its 8 O, Sm shares edges with 4 Sm and 8 Bi. Through its 4 O and 4 Br, Bi shares faces with 5 Bi, edges with 4 Sm and 4 Bi, and corners with 8 Bi.", "The formation energy is relative to rhombohedral Sm, rhombohedral Bi, O₂ molecules and solid Br₂.", "The relaxed crystal is itself among the listed phases, one from the Materials Project, and the Materials Project or the COD lists a sample in its space group.", "No moments survive from a start with parallel spins.", "The band gap is indirect, from R to Γ. The least direct gap lies at Γ.", "In VASP's r²SCAN, the gap with spin–orbit coupling is 1.53 eV, against 1.70 eV without it. Its band edges weren't searched for again with spin–orbit coupling, so its gap with that may be too wide."]}, "run_times": {"relaxation_and_ground_state": ["Our DFT code, r²SCAN single point (8 atoms, 64 k-points, spin-polarised): 8 s on 4 vCPUs (Intel Xeon 6975P-C).", "Our DFT code, r²SCAN relaxation, 2 runs (8 atoms): 8 s (64 k-points, 6 steps) and 10 s (256 k-points, 4 steps) on 4 vCPUs.", "Our DFT code, r²SCAN single point with band energies, 2 runs (8 atoms, 64 k-points): 5 s (bands at 63 k-points) and 5 s (bands at 14 k-points) on 4 vCPUs (AMD EPYC)."]}}